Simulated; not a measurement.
{"subject": "Diffusion of one Na adatom on Zr(0001)", "series": ["Adatoms on Zr(0001), in which the adatom changes", "Na adatoms on metals' close-packed faces, in which the substrate's metal changes"], "substrate": "The cell has Zr₆₄ and one adatom, in 12.74 × 12.74 Å at 60°, and is 22.8 Å high. It was cut from the hcp crystal (a = 3.185 Å in PBEsol, and r²SCAN+rVV10's c/a of 1.589), with close-packed rows along x, and its lowest 32 atoms are held. The clean slab was relaxed in each semilocal method, also from one random shake, which found nothing lower by over 0.02 eV. No other reconstruction was tried, whatever the real face does.", "method": {"PBEsol": "Plane-wave PAW in the DFT code, with a cutoff of 420 eV (the middle of a smooth one), 3 × 3 k-points centred on Γ, Gaussian smearing of 0.15 eV extrapolated to zero, and a dipole correction. Sites and saddles were run without spin, unless a test of each found a lower magnetic state. Each site and saddle is converged to 0.03 eV/Å on DFT's own forces, and each saddle's DFT curvature along its path is negative or nearly zero, unless a doubt says otherwise. Forces had an SCF tolerance of 1e-6 eV an atom, which is looser than the default. Each energy had the default, and the program's search for lower electronic states. In a magnetic slab that search keeps the order of the slab's moments.", "r²SCAN+rVV10": "Converged in the same way at its own lattice constant (+1.5%), with a cutoff of 450 eV. Its points began at PBEsol's, and it had no search of its own for other sites or paths.", "RPBE": "Converged in the same way at its own lattice constant (+2.4%), with a cutoff of 420 eV. Its points began at PBEsol's, and it had no search of its own for other sites or paths.", "search": "The learned potential PET-MAD-S v1.6.0 and then PET-OMAD-S v1.0.0, corrected to this case's 33 PBEsol points, proposed the structures. From 6 unlike places it found 3 sites and traced 2 paths between sites, and 6 exchanges with one surface atom, of which DFT followed the lowest if it came within about 0.6 eV of the hops. Every energy here is DFT's, but which sites a saddle joins, and the stability of each point in other directions, rest on that corrected potential. An exchange that DFT didn't follow can still end far below the adatom's lowest site.", "left_out": "The energies have no zero-point or thermal part, and no spin–orbit coupling. The cell is neutral, and the surface has no defects but those named."}, "known_errors": ["Against 87 measured barriers on flat faces, mostly of metals, r²SCAN+rVV10's median error is 26% (0.08 eV), more often too high than too low, which misses our mark of 20%. Between cases that share an adatom or a substrate and differ by over 0.1 eV, it has the right order in 169 of 186 pairs, with a mean error of 47% of the mean difference. The measurements have errors too, and those of different laboratories sometimes differ severalfold. On the 67 that all three have, the median errors are 25% in r²SCAN+rVV10, 26% in PBEsol and 19% in RPBE.", "Against 26 measured adsorption energies of metal atoms, nearly all on metals, r²SCAN+rVV10's median error is 26% (0.53 eV; always guessing the measured median gives 15%), and it binds too strongly in 21. That misses our mark of 10%.", "A harder search from other starts, begun on another potential, was made for 24 random cases of this sort. It changed none of 31 barriers by over 0.03 eV, and 2 more had a value in only one of the searches. Rearranged structures are only met by chance, and it met one over 0.1 eV below the usual search's lowest in 1 of those cases. In one its lowest site was 1.6 eV (20%) higher.", "In 15 random cases on flat metals, two more layers with a finer k-mesh and more vacuum changed barriers by a mean of 0.01 eV (2% of their mean size) and at most 0.03 eV, and adsorption energies by a mean of 0.04 eV (1% or less of their mean size) and at most 0.14 eV. In 1 case the larger cell gave no barrier. In one more the two cells' lowest sites were unlike structures, 2.8 eV apart.", "In 11 random cases on flat metals, a wider cell changed barriers by a mean of 0.01 eV (3% of their mean size) and at most 0.07 eV, and adsorption energies by a mean of 0.04 eV (1% of their mean size) and at most 0.11 eV. In one more the two cells' lowest sites were unlike structures, 1.1 eV apart."], "meanings": "An adsorption energy is from the clean slab and the free atom, and is negative where the atom binds. A barrier for hopping is the highest saddle on the lowest route that was found from the adatom's lowest site to a copy of it, less that site's energy. A structure counts as rearranged, and not as a site, if an atom of the slab has left its place, or if the adatom lies over 2 Å below where it would touch the slab from above (by covalent radii).", "doubts": ["Some of these results are doubtful; see the notes after them."], "energies_eV": {"barrier for hopping, in the easiest direction": {"PBEsol": 0.007, "r²SCAN+rVV10": 0.022, "RPBE": 0.012}, "adsorption energy": {"PBEsol": -1.969, "r²SCAN+rVV10": -1.883, "RPBE": -1.668}}, "agreement_between_methods": ["The barrier for hopping spans 0.015 eV among these 3 methods, or 110% of their mean size.", "The adsorption energy spans 0.301 eV among these 3 methods, or 16% of their mean size.", "They agree on the sign of each energy that more than one of them gives."], "rates_per_second": {"about": "At 25, 100, 250 and 400 °C, for crossing one copy of that saddle from the site that its barrier counts from, by transition-state theory with no tunnelling or recrossing. Every method takes PBEsol's prefactors, which treat the adatom alone, on a held slab, as a quantum harmonic oscillator. The prefactors haven't been checked against measurements, and an error of 0.1 eV in a barrier changes a rate 49-fold at 25 °C and 5.6-fold at 400 °C.", "hopping, in the easiest direction": {"prefactor": "1.5e12, 1.5e12, 1.5e12, 1.5e12 (from vibrations of 1.2, 1.3 and 4.5 THz at the site, and 1.0 and 4.5 THz across the saddle)", "note": "The barrier is under 3 kT from 25 °C in PBEsol, r²SCAN+rVV10 and RPBE. The motion is then no longer by separate hops, and the rate is only a scale.", "PBEsol": "1.2e12, 1.2e12, 1.3e12, 1.4e12", "r²SCAN+rVV10": "6.5e11, 7.7e11, 9.4e11, 1.0e12", "RPBE": "9.6e11, 1.1e12, 1.2e12, 1.2e12", "fastest_over_slowest": "1.8, 1.6, 1.4, 1.3"}}, "routes_in_PBEsol": {"barrier for hopping, in the easiest direction": "Routes of this height span the whole plane. On the corrected potential one of them has 4 moves, of 0.8, 0.9, 0.9 and 0.8 Å, and advances by (-1.6, 2.8) Å."}, "sites_and_saddles_in_PBEsol": {"lowest site": {"place": "an hcp hollow (above an atom of the second layer)", "nearest_neighbours_A": "2 Zr at 3.42, 1 Zr at 3.46", "height_over_the_clean_slab's_outermost_atom_A": 2.84, "most_displaced_atom_of_the_slab": "Zr, by 0.08 Å", "adatom's_Hirshfeld_moment_muB": 0.0, "change_in_the_work_function_eV": -0.67, "atoms_around_the_adatom_A": "Na 0.00 0.00 0.00; Zr -1.58 -0.84 -2.91; Zr 1.59 -0.84 -2.91; Zr 0.00 1.90 -2.89; Zr 0.00 -3.59 -2.79; Zr -3.17 1.90 -2.79; Zr 3.18 1.90 -2.79"}, "saddle of the hop": {"energy_over_the_lowest_site_eV": 0.007, "place": "0.4 Å from a bridge", "nearest_neighbours_A": "1 Zr at 3.28, 1 Zr at 3.46, 1 Zr at 3.74", "height_over_the_clean_slab's_outermost_atom_A": 2.86, "most_displaced_atom_of_the_slab": "Zr, by 0.12 Å", "adatom's_Hirshfeld_moment_muB": 0.0, "change_in_the_work_function_eV": -0.68, "adatom's_rough_share_of_the_motion_along_the_path": 0.94, "atoms_around_the_adatom_A": "Na 0.00 0.00 0.00; Zr -1.35 0.32 -2.97; Zr 1.85 0.32 -2.91; Zr 0.25 -2.42 -2.84; Zr 0.26 3.02 -2.81; Zr -2.90 -2.44 -2.81"}}, "clean_surface": {"work_function_eV": {"PBEsol": 4.28, "r²SCAN+rVV10": 4.06, "RPBE": 4.03}, "top_layer's_d_band_centre_from_the_Fermi_level_eV": {"PBEsol": {"Zr": 1.35}}, "largest_Hirshfeld_moment_of_an_atom_muB": {"PBEsol": 0.0, "r²SCAN+rVV10": 1.06, "RPBE": 0.62}}, "free_atom": {"moment_muB": {"PBEsol": 1.0, "r²SCAN+rVV10": 1.0, "RPBE": 1.0}}, "notes_on_the_results": {"doubts": ["For the lowest site, saddle of the hop and clean slab, the program warned in RPBE that it couldn't confirm the electronic state as the lowest.", "The clean slab is magnetic in r²SCAN+rVV10 (up to 1.06 μB on an atom) and RPBE (up to 0.62 μB on an atom), but not in PBEsol. That magnetism may be an error of the functional, which its values then carry."]}, "run_times": ["r²SCAN+rVV10 relaxation of a bulk metal in the DFT code (2 atoms): 15 s on 8 vCPUs (AMD EPYC).", "r²SCAN+rVV10 relaxation of a clean slab (64 atoms): 4,417 s on 16 vCPUs (AMD EPYC).", "PBEsol relaxation of a bulk metal in the DFT code (2 atoms): 10 s on 8 vCPUs (AMD EPYC).", "PBEsol relaxation of a clean slab, 2 runs (64 atoms): 70 to 541 s each on 16 vCPUs (AMD EPYC).", "search for sites and paths on the learned potential PET-MAD-S v1.6.0 (65 atoms): 280 s on 8 vCPUs (Intel Xeon).", "PBEsol single points that steer the search in the DFT code, 2 runs (65 atoms): 15 to 24 s each on one H100.", "search for sites and paths on the learned potential PET-OMAD-S v1.0.0, corrected to the DFT points so far, 5 runs (65 atoms): 63 to 226 s each on 8 vCPUs (AMD EPYC, Intel Xeon).", "PBEsol points that settle a minimum, and its search for lower states, in the DFT code, 5 runs (65 atoms): 28 to 46 s each on one H100.", "PBEsol points that settle a saddle, and its search for lower states, in the DFT code, 4 runs (65 atoms): 34 to 51 s each on one H100.", "PBEsol single point of a clean slab, with the search for lower states, in the DFT code (64 atoms): 431 s on 16 vCPUs (AMD EPYC).", "PBEsol states of a free atom in the DFT code (1 atoms): 9 s on 8 vCPUs (AMD EPYC).", "PBEsol single points for the adatom's vibrations in the DFT code, 2 runs (65 atoms): 20 s each on one H100.", "r²SCAN+rVV10 single point of a clean slab, with the search for lower states, in the DFT code (64 atoms): 990 s on 16 vCPUs (AMD EPYC).", "r²SCAN+rVV10 states of a free atom in the DFT code (1 atoms): 26 s on 8 vCPUs (AMD EPYC).", "r²SCAN+rVV10 points that settle a minimum, and its search for lower states, in the DFT code, 3 runs (65 atoms): 47 to 87 s each on one H100.", "r²SCAN+rVV10 points that settle a saddle, and its search for lower states, in the DFT code, 2 runs (65 atoms): 116 s each on one H100.", "RPBE relaxation of a bulk metal in the DFT code (2 atoms): 9 s on 8 vCPUs (AMD EPYC).", "RPBE relaxation of a clean slab, 2 runs (64 atoms): 153 to 916 s each on 16 vCPUs (Intel Xeon).", "RPBE single point of a clean slab, with the search for lower states, in the DFT code (64 atoms): 1,692 s on 16 vCPUs (Intel Xeon).", "RPBE states of a free atom in the DFT code (1 atoms): 10 s on 8 vCPUs (AMD EPYC).", "RPBE points that settle a minimum, and its search for lower states, in the DFT code, 3 runs (65 atoms): 43 to 47 s each on one H100.", "RPBE points that settle a saddle, and its search for lower states, in the DFT code, 2 runs (65 atoms): 49 to 68 s each on one H100."]}